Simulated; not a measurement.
{"reaction": "S(OiPr)2 → SH(OiPr) + Me2CO", "what": "β-Hydride elimination from OiPr in diisopropoxosulfur, in the gas", "ligands": {"OiPr": "isopropoxo"}, "about": "Each species is calculated as one uncharged molecule in vacuum, in its lowest form found, whatever its form in a real solid, liquid or vapour. Molecules are chosen to fill series, and some have never been made.", "series": ["β-Hydride elimination from OiPr in M(OiPr)2, in the gas", "β-Hydride elimination from X in SX2, in the gas"], "method": {"program": "The DFT code, in Gaussian basis sets, with all electrons and scalar relativity (X2C).", "structures": "Shapes, conformers and spins were searched with the learned potential OrbMol-v2. The lowest few of each spin were then relaxed in PBE0-D3(BJ), which also gave the harmonic vibrations. That used x2c-TZVPPall on C and H, and the energies' basis on other atoms.", "energies": "Single points on those structures, each with a search for lower electronic states, in x2c-TZVPPall (quadruple zeta from K on) with added diffuse functions, and with no counterpoise correction. Open shells are unrestricted, and so is a singlet where that lowers it. Each species has the spin that is lowest in ωB97M-V, which is the main method. ωB97M(2) is a double hybrid.", "CCSD(T)": "On restricted Hartree–Fock orbitals, in x2c-TZVPPall, plus MP2's change on going to x2c-QZVPPall with added diffuse functions. Hf to Hg instead have cc-pwCVTZ-PP and cc-pwCVQZ-PP, with core potentials. The valence is correlated, with any shells just under it, and the rest is frozen. It isn't extrapolated to a complete basis.", "thermal_terms": "An ideal gas at 1 bar, of rigid rotors with PBE0-D3(BJ)'s unscaled harmonic vibrations. The entropy of modes under about 100 cm⁻¹ is damped by Grimme's formula. Only one conformer counts, so entropies and free energies of floppy molecules are rough. All the methods share these terms, and the spin–orbit shift.", "charges_and_bond_orders": "Intrinsic charges and spin populations come from the DFT code's own form of intrinsic atomic orbitals, and bond orders are Wiberg–Mayer indices in similar orbitals.", "spin_orbit_coupling": "Only degenerate radicals' first-order lowering is counted, from their PBE0 orbitals, or for a free atom from the DFT code's built-in PBE atom."}, "check_against_measurements": "This kind of step is unchecked, as the check had no such case. On 16 measured enthalpies of reductive elimination (of H2, CH4, SiH4 or a halogen, mostly from groups 13 and 14), ωB97M-V is off by a mean of 11 kJ/mol (3.7%), and passes the marks that were set beforehand.", "check_of_the_search": "Of 139 random reactions that were searched again, with 2.5 times the effort and other random starts, 0 of 263 species and 2 of 32 saddles came out over 4 kJ/mol lower. The largest fall in a barrier was 41 kJ/mol (13%). The reaction enthalpies moved by a mean of 0.1 kJ/mol (0.04%). That leaves out 1 whose repeat hadn't ended.", "products_less_reactants": {"enthalpy_at_298_K_kJ_per_mol": {"ωB97M-V": 5.5, "PBE0-D3(BJ)": 8.2, "r²SCAN-D4": 6.4, "ωB97M(2)": 6.8, "CCSD(T)": 5.0}, "agreement": "The 5 values agree on its sign. They span 3 kJ/mol, or 57% of ωB97M-V's.", "its_parts_kJ_per_mol": {"ωB97M-V electronic energy": 20.9, "spin–orbit shift": 0.0, "PBE0-D3(BJ) zero-point energy": -18.7, "heating to 298 K": 3.3}, "PBE0-D3(BJ)_entropy_at_298_K_J_per_mol_K": 198, "ωB97M-V_Gibbs_energy_at_1_bar_kJ_per_mol": {"298 K": -54, "500 K": -95, "700 K": -136}, "D3(BJ)_dispersion's_part_of_PBE0's_value_kJ_per_mol": 12.5}, "barrier": {"path": "One step, in the reactant's spin, in which a hydrogen moves from the ligand's β carbon to the centre, through a four-membered ring. No other mechanism was searched, and one may be faster.", "search": "It's the lowest found in 32 tries with the learned potential OrbMol-v2, refined in PBE0-D3(BJ). It was followed downhill to both sides in PBE0-D3(BJ) too.", "check_against_measurements": "This reaction counts as unchecked, as the check had too few cases like it. A check on 9 measured activation energies (of β-hydride elimination from alkyls of B, Al and Ga, and of the decay of SiH4, Si2H6 and GeH4) missed its marks, as only 5 gave a saddle in PBE0. With ωB97M-V added for such saddles, 9 of the same cases give one, and ωB97M-V is off by a mean of 10 kJ/mol (6.3%), and most on Si2H6, whose saddle lies under its products. Its changes between like molecules are 83% off, and too few are clear for a verdict.", "from_the_separate_reactants_to_the_saddle_without_tunnelling": {"enthalpy_at_298_K_kJ_per_mol": {"ωB97M-V": 227.2, "PBE0-D3(BJ)": 201.2, "r²SCAN-D4": 179.5, "ωB97M(2)": 217.3, "CCSD(T)": 213.7}, "agreement": "The 5 values agree on its sign. They span 48 kJ/mol, or 21% of ωB97M-V's.", "its_parts_kJ_per_mol": {"ωB97M-V electronic energy": 243.7, "spin–orbit shift": 0.0, "PBE0-D3(BJ) zero-point energy": -15.8, "heating to 298 K": -0.6}, "PBE0-D3(BJ)_entropy_at_298_K_J_per_mol_K": 4, "ωB97M-V_Gibbs_energy_at_1_bar_kJ_per_mol": {"298 K": 226, "500 K": 225, "700 K": 224}, "D3(BJ)_dispersion's_part_of_PBE0's_value_kJ_per_mol": 4.0}, "saddle_in_PBE0-D3(BJ)": {"imaginary_wavenumber_cm⁻¹": 458, "breaking": [{"bond": "C–H", "length_Å": 1.298, "order": 0.49}, {"bond": "S–O", "length_Å": 2.08, "order": 0.48}], "forming": [{"bond": "S–H", "length_Å": 1.672, "order": 0.39}], "moving_hydrogen's_intrinsic_charge_e": 0.11, "centre's_intrinsic_charge_e": 0.45, "atoms_Å": "S 0.000 0.000 0.000; C 2.629 0.813 -2.060; C 1.936 1.540 -0.931; C 2.033 3.044 -1.038; O 0.532 1.199 -0.958; H 2.196 1.099 -3.020; H 3.692 1.059 -2.071; H 2.527 -0.267 -1.939; H 2.331 1.197 0.031; H 1.604 3.387 -1.981; H 1.502 3.528 -0.218; H 3.079 3.354 -1.003; C -0.021 -1.911 2.782; C -0.874 -1.555 1.577; C -2.380 -1.582 1.773; O -0.440 -1.988 0.424; H -0.309 -1.343 3.668; H 1.029 -1.730 2.556; H -0.148 -2.975 2.998; H -0.663 -0.276 1.510; H -2.687 -1.009 2.649; H -2.874 -1.187 0.887; H -2.695 -2.619 1.911"}}, "rates": {"method": "Transition-state theory for this one path, with no tunnelling or recrossing. It's capped where the step or its reverse would outrun the collisions of hard spheres 5 Å across. It's the forward rate alone, in the high-pressure limit, so a small molecule at a reactor's pressure can be far slower, and a surface far faster. The rates aren't checked against measurements, and an error of 10 kJ/mol changes one 8-fold at 300 °C. The methods share their entropies, whose error can be tenfold too, and isn't in the spread.", "200 °C": {"log10_of_the_rate_per_s": {"ωB97M-V": -11.9, "PBE0-D3(BJ)": -9.0, "r²SCAN-D4": -6.6, "ωB97M(2)": -10.8, "CCSD(T)": -10.4}, "spread_across_methods_in_powers_of_ten": 5.3, "in_ωB97M-V": {"set_by": "the saddle", "ΔH_kJ_per_mol": 227, "log10_of_the_prefactor_of_exp(−ΔH/RT)_per_s": 13.2}}, "300 °C": {"log10_of_the_rate_per_s": {"ωB97M-V": -7.4, "PBE0-D3(BJ)": -5.0, "r²SCAN-D4": -3.0, "ωB97M(2)": -6.5, "CCSD(T)": -6.1}, "spread_across_methods_in_powers_of_ten": 4.4, "in_ωB97M-V": {"set_by": "the saddle", "ΔH_kJ_per_mol": 227, "log10_of_the_prefactor_of_exp(−ΔH/RT)_per_s": 13.3}}, "400 °C": {"log10_of_the_rate_per_s": {"ωB97M-V": -4.2, "PBE0-D3(BJ)": -2.2, "r²SCAN-D4": -0.5, "ωB97M(2)": -3.5, "CCSD(T)": -3.2}, "spread_across_methods_in_powers_of_ten": 3.7, "in_ωB97M-V": {"set_by": "the saddle", "ΔH_kJ_per_mol": 227, "log10_of_the_prefactor_of_exp(−ΔH/RT)_per_s": 13.4}}}, "species": [{"species": "S(OiPr)2", "name": "diisopropoxosulfur", "formula": "C6H14O2S", "spin": "singlet", "starts_relaxed": {"by the learned potential": 32, "by DFT, until clearly higher": 3}, "in_PBE0-D3(BJ)": {"bonds_to_the_centre": [{"ligand": "OiPr", "count": 2, "distances_Å": {"S–O": 1.626}, "bond_order": 0.91, "relaxed_force_constant_N_per_m": 404, "ligand's_intrinsic_charge_e": -0.31}], "angles_degrees": {"O–S–O": [106]}, "centre's_charge_e": {"intrinsic": 0.61, "Bader": 1.14}, "dipole_moment_D": 1.3, "highest_filled_level_eV": -6.16, "orbital_gap_eV": 6.02, "zero_point_energy_kJ_per_mol": 520.1, "entropy_at_298_K_J_per_mol_K": 438, "strongest_harmonic_infrared_bands_[cm⁻¹,km/mol]": [[874, 156], [950, 178], [1139, 131], [3054, 57], [3137, 107]], "atoms_Å": "S 0.000 0.000 0.000; C -1.165 0.361 -3.077; C -0.147 1.195 -2.332; C -0.097 2.627 -2.807; O -0.473 1.252 -0.923; H -2.162 0.789 -2.959; H -0.922 0.339 -4.141; H -1.180 -0.662 -2.702; H 0.843 0.733 -2.416; H -1.072 3.102 -2.687; H 0.638 3.199 -2.241; H 0.173 2.662 -3.864; C -2.861 -2.397 0.928; C -2.295 -1.005 0.780; C -3.301 -0.014 0.239; O -1.169 -1.124 -0.120; H -3.704 -2.387 1.620; H -2.106 -3.085 1.308; H -3.214 -2.768 -0.036; H -1.906 -0.650 1.740; H -4.156 0.057 0.914; H -2.857 0.976 0.137; H -3.660 -0.336 -0.740"}}, {"species": "SH(OiPr)", "name": "hydrido(isopropoxo)sulfur", "formula": "C3H8OS", "spin": "singlet", "starts_relaxed": {"by the learned potential": 32, "by DFT, until clearly higher": 3}, "in_PBE0-D3(BJ)": {"bonds_to_the_centre": [{"ligand": "H", "count": 1, "distances_Å": {"S–H": 1.351}, "bond_order": 0.95, "relaxed_force_constant_N_per_m": 394, "ligand's_intrinsic_charge_e": 0.1}, {"ligand": "OiPr", "count": 1, "distances_Å": {"S–O": 1.643}, "bond_order": 0.92, "relaxed_force_constant_N_per_m": 403, "ligand's_intrinsic_charge_e": -0.3}], "angles_degrees": {"H–S–O": [100]}, "centre's_charge_e": {"intrinsic": 0.2, "Bader": 0.6}, "dipole_moment_D": 1.88, "highest_filled_level_eV": -6.87, "orbital_gap_eV": 6.33, "zero_point_energy_kJ_per_mol": 281.9, "entropy_at_298_K_J_per_mol_K": 341, "strongest_harmonic_infrared_bands_[cm⁻¹,km/mol]": [[876, 31], [955, 72], [1143, 63], [1403, 48], [3135, 52]], "atoms_Å": "S 0.000 0.000 0.000; H 0.328 1.244 0.412; C -2.746 0.515 -2.678; C -1.357 0.721 -2.122; C -0.881 2.151 -2.242; O -1.432 0.321 -0.739; H -3.059 -0.522 -2.559; H -2.766 0.768 -3.739; H -3.461 1.155 -2.157; H -0.647 0.053 -2.623; H 0.118 2.270 -1.820; H -1.567 2.824 -1.723; H -0.835 2.446 -3.291"}}, {"species": "Me2CO", "name": "acetone", "formula": "C3H6O", "smiles": "CC(C)=O", "spin": "singlet"}], "run_times": ["search over shapes, conformers and spins, with the learned potential OrbMol-v2, 3 runs (10 to 23 atoms): 17 to 76 s each on 4 vCPUs (AMD EPYC, Intel Xeon).", "PBE0-D3(BJ) relaxations and vibrations, in the DFT code (23 atoms): 154 s on 8 vCPUs (AMD EPYC).", "single points in four functionals, with PBE0's charges and bond orders, in the DFT code, 2 runs (23 atoms): 114 to 224 s each on 8 vCPUs (AMD EPYC).", "PBE0-D3(BJ) relaxations and vibrations, in the DFT code, 2 runs (10 to 13 atoms): 15 to 136 s each on 4 vCPUs (AMD EPYC).", "single points in four functionals, with PBE0's charges and bond orders, in the DFT code, 2 runs (10 to 13 atoms): 29 to 80 s each on 4 vCPUs (AMD EPYC).", "CCSD(T) in a triple-zeta basis, and MP2 in a quadruple-zeta one, in the DFT code, 2 runs (23 atoms): 385 to 633 s each on 32 vCPUs (AMD EPYC).", "CCSD(T) in a triple-zeta basis, and MP2 in a quadruple-zeta one, in the DFT code (13 atoms): 39 s on 16 vCPUs (AMD EPYC).", "CCSD(T) in a triple-zeta basis, and MP2 in a quadruple-zeta one, in the DFT code (10 atoms): 11 s on 8 vCPUs (AMD EPYC).", "search for the saddle point, with the learned potential OrbMol-v2 (23 atoms): 965 s on 4 vCPUs (AMD EPYC).", "PBE0-D3(BJ) saddle search and vibrations, in the DFT code (23 atoms): 291 s on 8 vCPUs (AMD EPYC)."]}